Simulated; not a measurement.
{"formula": "Li8SnO6", "space_group": "R-3", "property": "Seebeck coefficient against doping and temperature", "of": {"carriers": "electrons"}, "method": {"name": "Boltzmann equation at a constant relaxation time, on HSE06's bands with spin–orbit coupling, as our own script fitted them to its levels and r²SCAN's", "program": "The DFT code and BoltzTraP2 26.3.1", "known_error": "In our only tests with gaps over 1 eV in r²SCAN, on three oxides and TiCoSb, whose gaps reach 2.2 eV, it fell short of all 14 measured coefficients, typically by a third."}, "notes": ["BoltzTraP2 interpolated the bands from 183 k-points that symmetry leaves distinct, and misses further points near the edges by about 3 meV.", "Each mass is that of one parabolic band with as many electrons and the same conductivity or Seebeck coefficient.", "The values without an axis are for grains of all orientations side by side.", "While one sign of carrier conducts, the coefficient depends on how the relaxation time changes with energy, and not on its length. The second set of values has scattering in proportion to the density of states, which in doped crystals missed measurements by more, nearly always falling short, and sometimes had the wrong sign.", "The highest power factor is sought among the dopings of 10¹⁷ to 10²¹ per cm³ that give the coefficient the carriers' own sign, and leave the Fermi level within 0.5 eV of the gap.", "Doping only moves the Fermi level in the static crystal's bands, which is crude at 10²¹ per cm³. Phonon drag and polarons are left out, and whether the crystal can be so doped or so heated isn't calculated.", "The remaining notes are on the crystal's structure and ground state.", "The gap in r²SCAN is typically 20 to 30% too narrow, by our tests."], "caution": "Some of these results are doubtful; see the notes after them.", "structure": {"cell": {"a": 5.44, "c": 15.24}, "sites": [["Li", "6c", 0, 0, 0.3449], ["Li", "18f", -0.0195, 0.3552, 0.1205], ["Sn", "3a", 0, 0, 0], ["O", "18f", -0.0125, 0.3039, 0.9188]], "relaxed_in": "r²SCAN", "starting_structure": "a measured one from the Crystallography Open Database"}, "values": {"net_doping_per_cm3": [1e+18, 1e+19, 1e+20, 1e+21], "seebeck_coefficient_microvolt_per_K": {"300 K": [-428, -235, -81, null], "600 K": [-519, -322, -143, null], "900 K": [-572, -375, -188, null]}, "seebeck_coefficient_with_scattering_by_density_of_states_microvolt_per_K": {"300 K": [-378, -190, -53, null], "600 K": [-468, -273, -102, null], "900 K": [-520, -323, -140, null]}, "seebeck_coefficient_by_axis_microvolt_per_K": {"a": {"300 K": [-428, -236, -81, null], "600 K": [-519, -323, -143, null], "900 K": [-573, -376, -188, null]}, "c": {"300 K": [-428, -235, -81, null], "600 K": [-518, -322, -143, null], "900 K": [-572, -375, -187, null]}}, "conductivity_over_relaxation_time_1e18_per_ohm_m_s": {"300 K": [0.046, 0.46, 4.4, null], "600 K": [0.044, 0.44, 4.3, null], "900 K": [0.042, 0.42, 4.1, null]}, "conductivity_over_relaxation_time_by_axis_1e18_per_ohm_m_s": {"a": {"300 K": [0.043, 0.43, 4.2, null], "600 K": [0.042, 0.42, 4.0, null], "900 K": [0.04, 0.4, 3.9, null]}, "c": {"300 K": [0.051, 0.51, 4.8, null], "600 K": [0.049, 0.49, 4.7, null], "900 K": [0.047, 0.47, 4.5, null]}}, "fermi_level_above_the_conduction_band_bottom_eV": {"300 K": [-0.06, 0.0, 0.12, null], "600 K": [-0.18, -0.06, 0.1, null], "900 K": [-0.32, -0.14, 0.07, null]}, "conductivity_mass_in_electron_masses": {"300 K": [0.61, 0.62, 0.64, null], "600 K": [0.64, 0.64, 0.66, null], "900 K": [0.66, 0.67, 0.68, null]}, "seebeck_mass_in_electron_masses": {"300 K": [0.6, 0.6, 0.61, null], "600 K": [0.61, 0.61, 0.62, null], "900 K": [0.62, 0.62, 0.62, null]}, "highest_power_factor_over_relaxation_time_1e10_W_per_m_K2_s": {"300 K": 3.2, "600 K": 8.8, "900 K": 16}, "doping_at_that_power_factor_per_cm3": {"300 K": 4e+19, "600 K": 1e+20, "900 K": 2e+20}, "seebeck_coefficient_at_that_power_factor_microvolt_per_K": {"300 K": -131, "600 K": -136, "900 K": -137}, "gap_of_these_bands_eV": 5.92}, "ground_state": {"method": "r²SCAN", "program": "dft", "energy_above_hull_meV_per_atom": 0, "magnetic_order": "none"}, "notes_on_the_results": {"notes": ["The bands are r²SCAN's, corrected by a fit to HSE06's own levels at 46 k-points. Near the edges the fit misses a point that is left out of it by about 4 meV, on average.", "The bands have a gap of 5.92 eV, against a gap of 4.89 eV in r²SCAN with spin–orbit coupling.", "Within 0.3 eV of their bottom, the conduction bands have minima at Γ (one valley).", "A null Seebeck coefficient at one doping is where the Fermi level would lie over 0.5 eV beyond the gap, which wasn't calculated."]}, "run_times": {"this_property": ["r²SCAN+SOC single point with band energies, 6 runs (15 atoms, 81 k-points): from 7 s (bands at 3 k-points) to 33 s (bands at 142 k-points) on 16 vCPUs (Intel Xeon), summing to 72 s.", "Gaussian-process model of a hybrid's correction to the bands, 3 runs: 1 to 2 s each on 4 vCPUs (AMD EPYC), summing to 5 s.", "HSE06+SOC single point with band energies, 2 runs (15 atoms, 50 k-points, light settings): 83 s (bands at 20 k-points) and 1.8 min (bands at 16 k-points) on 16 vCPUs (Intel Xeon).", "BoltzTraP2, band interpolation and Boltzmann transport (15 atoms, 11 bands, 183 irreducible k-points): 8 s on 4 vCPUs (AMD EPYC).", "BoltzTraP2, band interpolation and search for valleys (15 atoms, 11 bands, 183 irreducible k-points): 3 s on 4 vCPUs (AMD EPYC).", "Together these used 70 vCPU-minutes."]}}